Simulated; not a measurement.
{"series": "Wet etching by water, with 3 further water molecules: Si–OSiH₃, with OH or CH₃ on the centre", "what_changes": "the number of CH₃ groups on the centre", "about": "These values are gathered from the members' own records, and the series may have further members that aren't given here. A pair of members is compared in the methods that have both. The methods disagree on it if two put it in opposite orders, each by more than any stated margin, and it's otherwise too close to tell if one is within that margin. Signs are counted likewise. A percentage is null where the mean size is within the margin. Agreement between methods doesn't show that they're right.", "quantities": [{"quantity": "the free-energy barrier at 25 °C, in kJ/mol, as the largest rise from the separate reactants, their complex or an intermediate", "methods_and_checks": ["Each cluster is a free molecule, whose name gives the bond that breaks after a dash, or as atoms 1 and 2 of its SMILES, and one step's rate isn't a film's etch rate. The functionals' values are def2-TZVPD single points by PySCF 2.15.1, in SMD water unless another continuum is named, on B3LYP-D4's structures, which a learned potential proposed, and with B3LYP-D4's vibrations. Any CCSD(T) is Psi4 1.11's DLPNO, with MP2's correction to the basis limit and ωB97M-V's solvation. The separate reactants are the cluster alone, and the etchant with its waters, each at 1 mol/L but for water, which is pure. Every method's barrier is along the path whose top is the lowest found by ωB97M-V, though it may start from a minimum beside that path, and every method's highest free energy is on that same path, which needn't be the lowest by the other methods. These calculations missed their check against measurements. ωB97M-V's barriers are 13 kJ/mol (17%) off on average for molecules in water, and order 49 of 53 clearly different pairs rightly, but its differences are about as far off as the measured ones are large. Against films' etch rates it's 27 kJ/mol (30%) off for Si, Ge and their compounds, and 44 (54%) too low for metals' oxides. It orders only 24 of 35 clear pairs of films rightly, and wrongly makes nitride faster than silica in dilute HF, and Ge slower than Si in H₂O₂."], "members": [{"member": "Si(OH)₃–OSiH₃", "note": "Associative.", "ωB97M-V": 85.5, "PBE0-D3(BJ)": 79.7, "r²SCAN-D4": 72.7, "LC-ωPBE-D3(BJ)": 84.4, "CCSD(T)": 95.3, "ωB97M-V in C-PCM": 92.6}, {"member": "Si(CH₃)(OH)₂–OSiH₃", "note": "Associative.", "ωB97M-V": 108.6, "PBE0-D3(BJ)": 102.9, "r²SCAN-D4": 94.2, "LC-ωPBE-D3(BJ)": 108.7, "CCSD(T)": 117.7, "ωB97M-V in C-PCM": 113.4}, {"member": "Si(CH₃)₂(OH)–OSiH₃", "note": "Associative.", "ωB97M-V": 129.3, "PBE0-D3(BJ)": 124.5, "r²SCAN-D4": 114.7, "LC-ωPBE-D3(BJ)": 130.0, "ωB97M-V in C-PCM": 137.2}, {"member": "Si(CH₃)₃–OSiH₃", "note": "Direct.", "ωB97M-V": 148.7, "PBE0-D3(BJ)": 147.3, "r²SCAN-D4": 139.8, "LC-ωPBE-D3(BJ)": 151.3, "CCSD(T)": 163.6, "ωB97M-V in C-PCM": 162.3}], "agreement": {"margin": 4.0, "all methods": {"on_each_member's_sign": {"agree": 4, "disagree": 0}, "on_each_pair's_order": {"agree": 6, "disagree": 0}}, "PBE0-D3(BJ) against ωB97M-V": {"on_each_member's_sign": {"agree": 4, "disagree": 0}, "on_each_pair's_order": {"agree": 6, "disagree": 0}, "mean_difference": -4.42, "mean_absolute_difference_as_percent_of_the_mean_size": 3.7, "mean_absolute_difference_in_changes_between_members_as_percent_of_their_mean_size": 6.7}, "r²SCAN-D4 against ωB97M-V": {"on_each_member's_sign": {"agree": 4, "disagree": 0}, "on_each_pair's_order": {"agree": 6, "disagree": 0}, "mean_difference": -12.7, "mean_absolute_difference_as_percent_of_the_mean_size": 10.7, "mean_absolute_difference_in_changes_between_members_as_percent_of_their_mean_size": 8.9}, "LC-ωPBE-D3(BJ) against ωB97M-V": {"on_each_member's_sign": {"agree": 4, "disagree": 0}, "on_each_pair's_order": {"agree": 6, "disagree": 0}, "mean_difference": 0.575, "mean_absolute_difference_as_percent_of_the_mean_size": 1.0, "mean_absolute_difference_in_changes_between_members_as_percent_of_their_mean_size": 5.6}, "ωB97M-V in C-PCM against ωB97M-V": {"on_each_member's_sign": {"agree": 4, "disagree": 0}, "on_each_pair's_order": {"agree": 6, "disagree": 0}, "mean_difference": 8.35, "mean_absolute_difference_as_percent_of_the_mean_size": 7.1, "mean_absolute_difference_in_changes_between_members_as_percent_of_their_mean_size": 12.9}, "CCSD(T) against ωB97M-V": {"on_each_member's_sign": {"agree": 3, "disagree": 0}, "on_each_pair's_order": {"agree": 3, "disagree": 0}, "mean_difference": 11.3, "mean_absolute_difference_as_percent_of_the_mean_size": 9.9, "mean_absolute_difference_in_changes_between_members_as_percent_of_their_mean_size": 9.2}}}, {"quantity": "the path's highest free energy above the separate reactants at 25 °C, in kJ/mol", "methods_and_checks": ["Each cluster is a free molecule, whose name gives the bond that breaks after a dash, or as atoms 1 and 2 of its SMILES, and one step's rate isn't a film's etch rate. The functionals' values are def2-TZVPD single points by PySCF 2.15.1, in SMD water unless another continuum is named, on B3LYP-D4's structures, which a learned potential proposed, and with B3LYP-D4's vibrations. Any CCSD(T) is Psi4 1.11's DLPNO, with MP2's correction to the basis limit and ωB97M-V's solvation. The separate reactants are the cluster alone, and the etchant with its waters, each at 1 mol/L but for water, which is pure. Every method's barrier is along the path whose top is the lowest found by ωB97M-V, though it may start from a minimum beside that path, and every method's highest free energy is on that same path, which needn't be the lowest by the other methods. These calculations missed their check against measurements. ωB97M-V's barriers are 13 kJ/mol (17%) off on average for molecules in water, and order 49 of 53 clearly different pairs rightly, but its differences are about as far off as the measured ones are large. Against films' etch rates it's 27 kJ/mol (30%) off for Si, Ge and their compounds, and 44 (54%) too low for metals' oxides. It orders only 24 of 35 clear pairs of films rightly, and wrongly makes nitride faster than silica in dilute HF, and Ge slower than Si in H₂O₂."], "members": [{"member": "Si(OH)₃–OSiH₃", "ωB97M-V": 85.5, "PBE0-D3(BJ)": 79.7, "r²SCAN-D4": 72.7, "LC-ωPBE-D3(BJ)": 84.4, "CCSD(T)": 95.3, "ωB97M-V in C-PCM": 92.6}, {"member": "Si(CH₃)(OH)₂–OSiH₃", "ωB97M-V": 108.6, "PBE0-D3(BJ)": 102.9, "r²SCAN-D4": 94.2, "LC-ωPBE-D3(BJ)": 108.7, "CCSD(T)": 117.7, "ωB97M-V in C-PCM": 113.4}, {"member": "Si(CH₃)₂(OH)–OSiH₃", "ωB97M-V": 129.3, "PBE0-D3(BJ)": 124.5, "r²SCAN-D4": 114.7, "LC-ωPBE-D3(BJ)": 130.0, "ωB97M-V in C-PCM": 137.2}, {"member": "Si(CH₃)₃–OSiH₃", "ωB97M-V": 148.7, "PBE0-D3(BJ)": 147.3, "r²SCAN-D4": 139.8, "LC-ωPBE-D3(BJ)": 151.3, "CCSD(T)": 163.6, "ωB97M-V in C-PCM": 162.3}], "agreement": {"margin": 4.0, "all methods": {"on_each_member's_sign": {"agree": 4, "disagree": 0}, "on_each_pair's_order": {"agree": 6, "disagree": 0}}, "PBE0-D3(BJ) against ωB97M-V": {"on_each_member's_sign": {"agree": 4, "disagree": 0}, "on_each_pair's_order": {"agree": 6, "disagree": 0}, "mean_difference": -4.42, "mean_absolute_difference_as_percent_of_the_mean_size": 3.7, "mean_absolute_difference_in_changes_between_members_as_percent_of_their_mean_size": 6.7}, "r²SCAN-D4 against ωB97M-V": {"on_each_member's_sign": {"agree": 4, "disagree": 0}, "on_each_pair's_order": {"agree": 6, "disagree": 0}, "mean_difference": -12.7, "mean_absolute_difference_as_percent_of_the_mean_size": 10.7, "mean_absolute_difference_in_changes_between_members_as_percent_of_their_mean_size": 8.9}, "LC-ωPBE-D3(BJ) against ωB97M-V": {"on_each_member's_sign": {"agree": 4, "disagree": 0}, "on_each_pair's_order": {"agree": 6, "disagree": 0}, "mean_difference": 0.575, "mean_absolute_difference_as_percent_of_the_mean_size": 1.0, "mean_absolute_difference_in_changes_between_members_as_percent_of_their_mean_size": 5.6}, "ωB97M-V in C-PCM against ωB97M-V": {"on_each_member's_sign": {"agree": 4, "disagree": 0}, "on_each_pair's_order": {"agree": 6, "disagree": 0}, "mean_difference": 8.35, "mean_absolute_difference_as_percent_of_the_mean_size": 7.1, "mean_absolute_difference_in_changes_between_members_as_percent_of_their_mean_size": 12.9}, "CCSD(T) against ωB97M-V": {"on_each_member's_sign": {"agree": 3, "disagree": 0}, "on_each_pair's_order": {"agree": 3, "disagree": 0}, "mean_difference": 11.3, "mean_absolute_difference_as_percent_of_the_mean_size": 9.9, "mean_absolute_difference_in_changes_between_members_as_percent_of_their_mean_size": 9.2}}}, {"quantity": "the free energy of the whole reaction with the neutral reagent, between separate molecules with no explicit water at 25 °C, in kJ/mol", "methods_and_checks": ["Each cluster is a free molecule, whose name gives the bond that breaks after a dash, or as atoms 1 and 2 of its SMILES, and one step's rate isn't a film's etch rate. The functionals' values are def2-TZVPD single points by PySCF 2.15.1, in SMD water unless another continuum is named, on B3LYP-D4's structures, which a learned potential proposed, and with B3LYP-D4's vibrations. Any CCSD(T) is Psi4 1.11's DLPNO, with MP2's correction to the basis limit and ωB97M-V's solvation. The separate reactants are the cluster alone, and the etchant with its waters, each at 1 mol/L but for water, which is pure.", "Against eight measured equilibria, ωB97M-V's net reactions are 28 kJ/mol (109%) too favourable for the four in which HF replaces a borate's OH, and 6 (47%) off on average for the rest."], "members": [{"member": "Si(OH)₃–OSiH₃", "ωB97M-V": 4.7, "PBE0-D3(BJ)": 5.0, "r²SCAN-D4": 3.9, "LC-ωPBE-D3(BJ)": 6.6, "CCSD(T)": 7.1, "ωB97M-V in C-PCM": 5.4}, {"member": "Si(CH₃)(OH)₂–OSiH₃", "ωB97M-V": 4.8, "PBE0-D3(BJ)": 5.0, "r²SCAN-D4": 4.0, "LC-ωPBE-D3(BJ)": 6.6, "CCSD(T)": 6.9, "ωB97M-V in C-PCM": 5.6}, {"member": "Si(CH₃)₂(OH)–OSiH₃", "ωB97M-V": 6.8, "PBE0-D3(BJ)": 7.6, "r²SCAN-D4": 6.5, "LC-ωPBE-D3(BJ)": 8.9, "CCSD(T)": 8.8, "ωB97M-V in C-PCM": 7.4}, {"member": "Si(CH₃)₃–OSiH₃", "ωB97M-V": 7.7, "PBE0-D3(BJ)": 8.8, "r²SCAN-D4": 7.4, "LC-ωPBE-D3(BJ)": 10.3, "CCSD(T)": 9.7, "ωB97M-V in C-PCM": 8.1}], "agreement": {"margin": 4.0, "all methods": {"on_each_member's_sign": {"agree": 2, "disagree": 0, "too_close_to_tell": 2}, "on_each_pair's_order": {"agree": 0, "disagree": 0, "too_close_to_tell": 6}}, "PBE0-D3(BJ) against ωB97M-V": {"on_each_member's_sign": {"agree": 4, "disagree": 0}, "on_each_pair's_order": {"agree": 0, "disagree": 0, "too_close_to_tell": 6}, "mean_difference": 0.6, "mean_absolute_difference_as_percent_of_the_mean_size": 10.0, "mean_absolute_difference_in_changes_between_members_as_percent_of_their_mean_size": null}, "r²SCAN-D4 against ωB97M-V": {"on_each_member's_sign": {"agree": 2, "disagree": 0, "too_close_to_tell": 2}, "on_each_pair's_order": {"agree": 0, "disagree": 0, "too_close_to_tell": 6}, "mean_difference": -0.55, "mean_absolute_difference_as_percent_of_the_mean_size": 9.2, "mean_absolute_difference_in_changes_between_members_as_percent_of_their_mean_size": null}, "LC-ωPBE-D3(BJ) against ωB97M-V": {"on_each_member's_sign": {"agree": 4, "disagree": 0}, "on_each_pair's_order": {"agree": 0, "disagree": 0, "too_close_to_tell": 6}, "mean_difference": 2.1, "mean_absolute_difference_as_percent_of_the_mean_size": 35.0, "mean_absolute_difference_in_changes_between_members_as_percent_of_their_mean_size": null}, "CCSD(T) against ωB97M-V": {"on_each_member's_sign": {"agree": 4, "disagree": 0}, "on_each_pair's_order": {"agree": 0, "disagree": 0, "too_close_to_tell": 6}, "mean_difference": 2.12, "mean_absolute_difference_as_percent_of_the_mean_size": 35.4, "mean_absolute_difference_in_changes_between_members_as_percent_of_their_mean_size": null}, "ωB97M-V in C-PCM against ωB97M-V": {"on_each_member's_sign": {"agree": 4, "disagree": 0}, "on_each_pair's_order": {"agree": 0, "disagree": 0, "too_close_to_tell": 6}, "mean_difference": 0.625, "mean_absolute_difference_as_percent_of_the_mean_size": 10.4, "mean_absolute_difference_in_changes_between_members_as_percent_of_their_mean_size": null}}}]}